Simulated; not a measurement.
{"formula": "CsRb2SiF7", "space_group": "P4/mbm", "property": "dielectric response", "method": {"name": "r²SCAN perturbation theory, at 0 K", "program": "dft", "known_error": "In our tests against measurements, in r²SCAN, electronic permittivities of main-group and closed-shell compounds were typically 4% too high (65 crystals), and static ones under 20 were 4% off (85, mostly measured at room temperature)."}, "notes": ["The indices and the reflectance, at normal incidence, hold well below the gap and above the vibrations, and the polarisability is by Clausius and Mossotti's relation. A single permittivity is a mean over directions, and the single index and the reflectance follow from the mean electronic permittivity. The principal indices are listed lowest first, and the birefringence is their spread.", "Tensors have x along a and y in the plane of a and b, and a Born tensor is that of the atom at its site's listed position, with a row for each direction of the field. An element's sites are numbered in the structure's order.", "The listed frequencies are harmonic, at Γ and transverse, with each degenerate set given once. Stability away from Γ wasn't calculated.", "The remaining notes are on the crystal's structure and ground state.", "The gap of a halide in r²SCAN is typically 25 to 35% too narrow, by our tests."], "values": {"static_permittivity": 6.5, "electronic_permittivity": 2.07, "ionic_permittivity": 4.43, "refractive_index": 1.44, "principal_refractive_indices": [1.436, 1.436, 1.447], "birefringence": 0.011, "reflectance_below_the_gap": 0.032, "electronic_polarisability_Å3_per_formula_unit": 11.9, "static_permittivity_tensor": [[6.84, 0, 0], [0, 6.84, 0], [0, 0, 5.82]], "electronic_permittivity_tensor": [[2.06, 0, 0], [0, 2.06, 0], [0, 0, 2.09]], "born_charges_e": [{"site": "Cs", "mean": 1.33, "tensor": [[1.3, 0, 0], [0, 1.3, 0], [0, 0, 1.4]]}, {"site": "Rb", "mean": 1.25, "tensor": [[1.22, -0.01, 0], [-0.01, 1.22, 0], [0, 0, 1.29]]}, {"site": "Si", "mean": 3.47, "tensor": [[3.45, 0.03, 0], [0.03, 3.45, 0], [0, 0, 3.49]]}, {"site": "F1", "mean": -1.23, "tensor": [[-1.13, 0.01, 0], [-0.01, -1.13, 0], [0, 0, -1.44]]}, {"site": "F2", "mean": -1.01, "tensor": [[-1.1, -0.18, 0], [-0.18, -1.1, 0], [0, 0, -0.84]]}, {"site": "F3", "mean": -1.01, "tensor": [[-0.97, -0.12, 0.21], [-0.12, -0.97, 0.21], [0.21, 0.21, -1.09]]}], "infrared_active_frequencies_cm-1": [52, 64, 66, 77, 96, 113, 119, 123, 158, 167, 263, 272, 468, 472, 479, 708, 709, 759], "permittivity_that_each_adds": [0.34, 0.11, 0.04, 0.62, 0.39, 0.57, 0.56, 0.91, 0.04, 0.43, 0.0, 0.0, 0.04, 0.02, 0.03, 0.11, 0.19, 0.02], "other_optical_frequencies_cm-1": [54, 56, 67, 68, 79, 84, 93, 96, 98, 98, 105, 109, 168, 257, 258, 266, 388, 390, 395, 396, 404, 469, 478, 482, 498, 649, 650, 708], "highest_polar_longitudinal_frequency_cm-1": 781}, "structure": {"cell": {"a": 8.031, "c": 5.859}, "sites": [["Cs", "2a", 0, 0, 0], ["Rb", "4h", 0.1935, 0.6935, 0.5], ["Si", "2d", 0, 0.5, 0], ["F", "2b", 0, 0, 0.5], ["F", "4g", 0.1488, 0.6488, 0], ["F", "8k", 0.3948, 0.8948, 0.2068]], "relaxed_in": "r²SCAN", "starting_structure": "a measured one from the Crystallography Open Database"}, "ground_state": {"method": "r²SCAN", "program": "dft", "energy_above_hull_meV_per_atom": 0, "magnetic_order": "none"}, "notes_on_the_results": {"notes": ["Of the 4.43 that the ions add to the mean permittivity, 0.91 comes from the vibration at 123 cm⁻¹ (kinetic energy 94% F), 0.62 from that at 77 cm⁻¹ (66% Rb, 18% F and 11% Cs) and 0.57 from that at 113 cm⁻¹ (59% F, 16% Rb, 13% Si and 12% Cs). The lowest vibration that adds 0.1 or more is at 52 cm⁻¹ (69% Cs, 16% F and 11% Rb), and adds 0.34. The polar vibrations' mean frequency, weighted by what each adds and taken over inverse squares, is 97 cm⁻¹.", "The lowest optical vibration's kinetic energy is 69% Cs, 16% F and 11% Rb, and the highest one's 63% Si and 37% F.", "The structure's symmetry forbids piezoelectricity."]}, "run_times": {"this_property": ["r²SCAN DFPT Γ-point phonons, permittivity and Born charges with their ground state (22 atoms, 24 k-points, further k-points of its own for the field's response): 23 s on 16 vCPUs (AMD EPYC)."]}}